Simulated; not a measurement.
{"formula": "Y3CoNi", "space_group": "C2/m", "property": "electric field gradients and quadrupole couplings", "method": {"name": "r²SCAN", "program": "our DFT code", "known_error": "In our tests on 74 crystals, none a known magnet or with a U, 83 quadrupole couplings lay typically 10% from the measured ones, but small ones can be far off, and in four salts with nearly degenerate d orbitals Fe's Mössbauer splittings were mostly 1.6 to 3 times too large."}, "notes": ["The gradients are for atoms at rest. Vzz is the tensor's principal value of largest size. A coupling is the size of eQVzz/h, for the isotope's tabulated quadrupole moment Q (Stone, IAEA, INDC(NDS)-0833, 2021). A site's number counts its element's sites in the structure's order.", "The gradient at Ni is less sure than the known error says. In our repeats of gradients over 0.3 × 10²¹ V/m² that passed our other checks, our DFT code's and VASP's sizes differed by over a quarter at 17 of 48 sites of Ni and 12 of 44 of Ir, against 4% of all others.", "The gradients are those of the magnetic state, whose order, uneven filling of the orbitals or slight distortion can give a site a gradient or an asymmetry that the structure's symmetry forbids. Where it makes a site's atoms differ, the largest is given. An NQR line leaves out the hyperfine field of that order, which would split it.", "The remaining notes are on the crystal's structure and ground state.", "r²SCAN puts the magnetic metals Cr, Fe and Co too low in energy beside many of their compounds, so one that has been made can seem unstable, most of all where that element is among its competing phases.", "r²SCAN can give a metal moments that are too large, or that the real one lacks, and can choose the wrong order."], "caution": "Some of these results are doubtful; see the notes after them.", "structure": {"cell": {"a": 13.293, "b": 3.707, "c": 9.646, "beta": 105.93}, "sites": [["Y", "4i", 0.099, 0, 0.1768], ["Y", "4i", 0.3561, 0, 0.1348], ["Y", "4i", 0.3682, 0, 0.5053], ["Co", "4i", 0.2399, 0, 0.7226], ["Ni", "4i", 0.0384, 0, 0.638]], "relaxed_in": "r²SCAN", "starting_structure": "a guess, made by putting other elements into another crystal's structure, and relaxing or resizing it with learned potentials"}, "values": {"sites": {"Y1": {"Vzz_1e21_V_per_m2": 2.15, "asymmetry": 0.84}, "Y2": {"Vzz_1e21_V_per_m2": 3.46, "asymmetry": 0.11}, "Y3": {"Vzz_1e21_V_per_m2": 2.18, "asymmetry": 0.54}, "Co": {"Vzz_1e21_V_per_m2": 3.43, "asymmetry": 0.79, "Vzz_axis": "along b", "isotope": "59Co", "quadrupole_coupling_size_MHz": 34.8, "highest_NQR_line_MHz": 6.96}, "Ni": {"Vzz_1e21_V_per_m2": -3.96, "asymmetry": 0.1, "isotope": "61Ni", "quadrupole_coupling_size_MHz": 15.5, "highest_NQR_line_MHz": 7.77}}}, "ground_state": {"method": "r²SCAN", "program": "our DFT code", "energy_above_hull_meV_per_atom": 42, "magnetic_order": "antiferromagnetic"}, "notes_on_the_results": {"notes": ["By Löwdin's projections, Co's d orbitals hold 7.88 electrons, and dxy + dx²−y² − (dxz + dyz)/2 − dz² is +0.03, with z along the axis of Vzz. These counts move charge from anions to cations, so they compare only between sites with like neighbours, and to about 0.03 electron. A positive imbalance makes Vzz more positive, but uneven p orbitals, which aren't counted, often outweigh it.", "At Y1, Y2, Y3 and Ni, a coarser mesh of k-points may change the gradient by up to a quarter, or by 0.04 × 10²¹ V/m² where it is small.", "Where the asymmetry is near 1, Vzz's sign and axis say little."]}, "run_times": {"this_property": ["Our DFT code, r²SCAN single point with electric field gradients, 2 runs (20 atoms, spin-polarised): 2.9 min (225 k-points) and 5.9 min (432 k-points) on 16 vCPUs (AMD EPYC).", "Our DFT code, r²SCAN single point (20 atoms, 225 k-points, spin-polarised): 3.4 min on 16 vCPUs (AMD EPYC).", "Together these used 3.2 vCPU-hours."]}}